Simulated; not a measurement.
{"formula": "K2OsO2(OH)4", "space_group": "I4/mmm", "property": "electric field gradients and quadrupole couplings", "method": {"name": "r²SCAN", "program": "dft", "known_error": "These runs use's own PAW data, which differ from the ground state's."}, "notes": ["The gradients are for atoms at rest. Vzz is the tensor's principal value of largest size. A coupling is the size of eQVzz/h, for the isotope's tabulated quadrupole moment Q (Stone, IAEA, INDC(NDS)-0833, 2021). A site's number counts its element's sites in the structure's order.", "Spin–orbit coupling is left out, which can move the gradients at and beside Os. In our tests it moved some heavy elements' by next to nothing, and Bi's in Bi₂Se₃ by over half.", "We haven't compared a gradient at Os with measurement, so the known error doesn't cover it.", "Our tests had no ²H. Where water or a CH₃, NH₃ or NH₄ group turns, a measured coupling is an average, and can be far smaller."], "caution": "The crystal's structure or ground state is in some doubt; see the notes after the results.", "values": {"sites": {"K": {"Vzz_1e21_V_per_m2": 0.6, "asymmetry": 0.0, "isotope": "39K", "quadrupole_coupling_size_MHz": 0.876, "highest_NQR_line_MHz": 0.438}, "Os": {"Vzz_1e21_V_per_m2": -25.4, "asymmetry": 0.0, "Vzz_axis": "along c (towards a neighbouring O)", "isotope": "189Os", "quadrupole_coupling_size_MHz": 527, "highest_NQR_line_MHz": 264}, "O1": {"Vzz_1e21_V_per_m2": -2.87, "asymmetry": 0.0, "isotope": "17O", "quadrupole_coupling_size_MHz": 1.78, "highest_NQR_line_MHz": 0.533}, "O2": {"Vzz_1e21_V_per_m2": 18.2, "asymmetry": 0.17, "isotope": "17O", "quadrupole_coupling_size_MHz": 11.3, "highest_NQR_line_MHz": 3.37}, "H": {"Vzz_1e21_V_per_m2": 4.48, "asymmetry": 0.02, "isotope": "2H", "quadrupole_coupling_size_MHz": 0.31, "highest_NQR_line_MHz": 0.234}}}, "structure": {"cell": {"a": 6.366, "c": 6.841}, "sites": [["K", "4d", 0, 0.5, 0.25], ["Os", "2a", 0, 0, 0], ["O", "4e", 0, 0, 0.2594], ["O", "8h", 0.2198, 0.2198, 0], ["H", "8h", 0.3261, 0.3261, 0]], "relaxed_in": "r²SCAN", "starting_structure": "a calculated one from the Materials Project"}, "ground_state": {"method": "r²SCAN", "program": "dft", "energy_above_hull_meV_per_atom": 250, "magnetic_order": "none"}, "notes_on_the_results": {"notes": ["By Löwdin's projections in the DFT code, Os's d orbitals hold 5.62 electrons, and dxy + dx²−y² − (dxz + dyz)/2 − dz² is +0.75, with z along the axis of Vzz. These counts move charge from anions to cations, so they compare only between sites with like neighbours, and to about 0.03 electron. A positive imbalance makes Vzz more positive, but uneven p orbitals, which aren't counted, often outweigh it.", "The remaining notes are on the crystal's structure and ground state.", "In r²SCAN, a gap as narrow as this crystal's is often half the real one, or less."]}, "run_times": {"this_property": ["r²SCAN single point with electric field gradients (13 atoms, 256 k-points): 10 s on 4 vCPUs (Intel Xeon).", "r²SCAN single point (13 atoms, 256 k-points): 11 s on 4 vCPUs (AMD EPYC).", "Together these used 84 vCPU-seconds."]}}